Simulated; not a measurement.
{"formula": "C4H10N16O8", "space_group": "P-1", "property": "relaxed structure and formation energy", "method": {"name": "r²SCAN+rVV10", "program": "dft", "known_error": "On molecular and organic crystals with hydrogen in our tests, none with a Hubbard U, it put 14 formation energies 0.1 eV per atom below their measured enthalpies, and made volumes 5% too small, on average. Its competing phases and elements may have used any of our builds. Put on one zero, their energies agreed within 0.13 meV per atom in nine of ten, but about one magnetic run in fifty ended in another state."}, "notes": ["The hull is built from a list of measured and predicted phases of these elements, in the same method. Most of those were relaxed by a learned potential and then loosely by DFT, which in a few left the potential's cell as it was.", "The formation energy leaves out zero-point energy, which matters with so much hydrogen, and in our tests those of compounds rich in N–H bonds lay 0.06 to 0.19 eV per atom below their measured enthalpies.", "The cohesive energy is relative to free atoms, and not to free molecules.", "An organic compound can lie far above the hull and still keep, since its bonds change only over high barriers.", "The groups are judged by their atoms' distances, and leave out bonds to metals.", "A label such as C1 counts that element's sites, in the structure's order.", "The formation energy is relative to graphite, H₂ molecules, O₂ molecules and N₂ molecules.", "Our list of phases has no other structure of this formula, so none was compared.", "In a crystal of molecules, the gap in r²SCAN+rVV10 was typically 35 to 45% narrower than by G₀W₀ in our tests."], "values": {"formation_energy_eV_per_atom": -0.079, "energy_above_hull_meV_per_atom": 557, "cohesive_energy_eV_per_atom": 4.12, "band_gap_eV": 2.29, "gap_is_direct": true, "least_direct_gap_eV": 2.29, "density_g_per_cm3": 1.94, "volume_Å3_per_atom": 9.23, "magnetic_order": "none", "covalent_groups_of_non_metals_per_formula_unit": {"C4H10N10": 1, "N3O4": 2}, "dimensions_of_bonding": 0, "is_polar": false, "nearest_neighbours_Å": {"H–N": 1.01, "O–N": 1.23, "C–N": 1.3, "N–N": 1.35}, "neighbours": {"C1": "2 N at 1.30 and 1.38 Å and 1 C at 1.43 Å", "C2": "3 N (1 at 1.32, 1 at 1.34 and 1 at 1.35 Å)", "H1 and H4": "1 N at 1.02 to 1.03 Å, facing 1 O at 1.86 to 1.99 Å (N–H···O 155 to 162°)", "H2, H3 and H5": "1 N at 1.01 to 1.02 Å, facing 1 O at 2.09 to 2.17 Å (N–H···O 146 to 164°)", "O1, O2, O3 and O4": "1 N at 1.23 to 1.26 Å", "N1": "1 H at 1.03 Å, 1 C at 1.34 Å and 1 N at 1.36 Å (C–N–N 112°)", "N2": "2 N at 1.35 and 1.38 Å (117° apart)", "N3 and N6": "2 O at 1.23 to 1.26 Å and 1 N at 1.35 to 1.38 Å", "N4": "1 C at 1.30 Å and 1 N at 1.36 Å (C–N–N 105°)", "N5": "2 C at 1.35 and 1.38 Å and 1 N at 1.39 Å", "N7": "2 H at 1.01 and 1.02 Å (117° apart) and 1 C at 1.32 Å", "N8": "2 H at 1.02 Å (109° apart) and 1 N at 1.39 Å"}, "lowest_mixture_of_other_formulas": [{"formula": "NH4HCO3", "space_group": "Pccn", "share_of_atoms": 0.439, "formation_energy_eV_per_atom": -0.965, "structure_is_from": "the Materials Project"}, {"formula": "N2", "space_group": "P4_2/mnm", "share_of_atoms": 0.333, "formation_energy_eV_per_atom": -0.047, "structure_is_from": "the Materials Project"}, {"formula": "C3H3O3N3", "space_group": "C2/c", "share_of_atoms": 0.175, "formation_energy_eV_per_atom": -0.711, "structure_is_from": "the Materials Project"}, {"formula": "CO2", "space_group": "Pa-3", "share_of_atoms": 0.053, "formation_energy_eV_per_atom": -1.384, "structure_is_from": "the Materials Project"}], "energy_above_that_mixture_meV_per_atom": 557}, "measured": ["Measured at 173 K: a = 6.516 Å, b = 7.775 Å, c = 8.504 Å, α = 97.68°, β = 107.31° and γ = 112.19° (Journal of Materials Chemistry A, 2015; COD 7235826). The relaxed volume is 4.1% smaller. In the measured cell, the relaxed fractional coordinates put every atom but H within 0.13 Å of its measured place, and every H within 0.29 Å. A measured place of H is often rough, above all where it was found with X-rays, which hardly see H and put it too near the atom that it is bonded to.", "Measured: volume 9.63 Å³/atom (173 K, diffraction).", "Measured: volume 9.55 Å³/atom (100 K, diffraction)."], "structure": {"cell": {"a": 6.423, "b": 7.584, "c": 8.376, "alpha": 97.59, "beta": 106.58, "gamma": 111.45}, "sites": [["C", "2i", 0.0277, 0.0429, 0.0892], ["C", "2i", 0.231, 0.1723, 0.3667], ["H", "2i", 0.0616, 0.7885, 0.5936], ["H", "2i", 0.3992, 0.9235, 0.1595], ["H", "2i", 0.4073, 0.3309, 0.618], ["H", "2i", 0.439, 0.7693, 0.4745], ["H", "2i", 0.4758, 0.8466, 0.8524], ["O", "2i", 0.1068, 0.748, 0.3839], ["O", "2i", 0.2388, 0.5021, 0.6972], ["O", "2i", 0.2769, 0.473, 0.1675], ["O", "2i", 0.4153, 0.669, 0.0202], ["N", "2i", 0.0123, 0.169, 0.3235], ["N", "2i", 0.0809, 0.3698, 0.8918], ["N", "2i", 0.0789, 0.3841, 0.7325], ["N", "2i", 0.1163, 0.9119, 0.8491], ["N", "2i", 0.2442, 0.0905, 0.2184], ["N", "2i", 0.2713, 0.5136, 0.0292], ["N", "2i", 0.4027, 0.2346, 0.5196], ["N", "2i", 0.4482, 0.0668, 0.2172]], "relaxed_in": "r²SCAN+rVV10", "before_relaxation": {"source": "a measured one from the Crystallography Open Database", "space_group": "P-1", "cell": {"a": 6.516, "b": 7.775, "c": 8.504, "alpha": 97.68, "beta": 107.31, "gamma": 112.19}, "sites": [["C", "2i", 0.0307, 0.0431, 0.0893], ["C", "2i", 0.2432, 0.1736, 0.3644], ["H", "2i", 0.037, 0.803, 0.611], ["H", "2i", 0.402, 0.944, 0.167], ["H", "2i", 0.415, 0.303, 0.599], ["H", "2i", 0.445, 0.77, 0.482], ["H", "2i", 0.487, 0.853, 0.846], ["O", "2i", 0.0961, 0.7568, 0.3893], ["O", "2i", 0.2409, 0.4984, 0.7011], ["O", "2i", 0.2744, 0.4743, 0.1613], ["O", "2i", 0.4009, 0.669, 0.0176], ["N", "2i", 0.0279, 0.1683, 0.3241], ["N", "2i", 0.0807, 0.3627, 0.8859], ["N", "2i", 0.0836, 0.3787, 0.731], ["N", "2i", 0.1093, 0.9141, 0.8488], ["N", "2i", 0.2502, 0.0935, 0.2167], ["N", "2i", 0.2663, 0.5135, 0.0249], ["N", "2i", 0.4204, 0.2386, 0.515], ["N", "2i", 0.4517, 0.0689, 0.2147]]}}, "notes_on_the_results": {"notes": ["DFT reaches this structure both by itself and after a learned potential has taken the relaxation's first steps. No distortion of lower symmetry was looked for, except any that an order of spins or orbitals brings, so the crystal may be unstable against one.", "The strongest bonds, judged by their lengths, form separate C₄H₁₀N₁₀ and N₃O₄ groups, and the shortest contact between those is H–O at 1.86 Å. Between atoms other than H it is O–N at 2.83 Å.", "The relaxed crystal is itself among the listed phases, and the Materials Project or the COD lists a sample in its space group.", "No moments survive from a start with parallel spins.", "The band gap is direct, at the zone-boundary point k = (0.5, 0, 0). Here k is in the reciprocal axes of the conventional cell."]}, "run_times": {"relaxation_and_ground_state": ["The learned potential PET-MAD, first guess at the structure, which DFT may not use (38 atoms): 34 s on 4 vCPUs (AMD EPYC).", "r²SCAN+rVV10 single point, 2 runs (38 atoms, 36 k-points, spin-polarised): 11 to 12 s each on 16 vCPUs (AMD EPYC).", "r²SCAN+rVV10 relaxation, 5 runs (38 atoms): from 9 s (36 k-points, 2 steps) to 37 s (36 k-points, 19 steps) on 16 vCPUs (AMD EPYC), summing to 99 s.", "r²SCAN+rVV10 single point with band energies, 2 runs (38 atoms, 36 k-points): 8 s (bands at 24 k-points) and 15 s (bands at 128 k-points) on 16 vCPUs (AMD EPYC).", "Together these used 41 vCPU-minutes."]}}